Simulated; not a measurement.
{"formula": "MnGeO", "space_group": "Pmn2_1", "property": "band gap", "method": {"name": "HSE06, without phonons or spin–orbit coupling", "program": "dft", "known_error": "In our tests HSE06 left no gap in two magnets that are measured to have one of about 1 eV or more."}, "notes": ["The calculation keeps the crystal's symmetry, so it could miss a gap that needs orbitals or charges to order, or atoms to pair.", "The remaining notes are on the crystal's structure and ground state.", "Without a U, r²SCAN can turn an insulating oxide or halide with moments into a metal.", "r²SCAN can give a metal moments that are too large, or that the real one lacks, and can choose the wrong order.", "r²SCAN's large moments on Mn made several metals' volumes over 5% too large in our tests."], "caution": "The crystal's structure or ground state is in some doubt; see the notes after the results.", "values": {"band_gap_eV": 0.0}, "structure": {"cell": {"a": 3.049, "b": 5.773, "c": 4.716}, "sites": [["Mn", "2a", 0, 0.1835, 0], ["Ge", "2a", 0, 0.6395, 0.0966], ["O", "2a", 0, 0.8648, 0.7953]], "relaxed_in": "r²SCAN", "starting_structure": "a calculated one from the Alexandria database"}, "ground_state": {"method": "r²SCAN", "program": "dft", "energy_above_hull_meV_per_atom": 278, "band_gap_eV": 0.0, "magnetic_order": "ferromagnetic", "kind_of_order_is_decided_in_this_method": false}, "notes_on_the_results": {"notes": ["Neither spin has a gap at the Fermi level in HSE06.", "The remaining notes are on the crystal's structure and ground state.", "The crystal's relaxation began in space group Cmc2_1 with 6 atoms in the primitive cell, and didn't keep that symmetry.", "The magnetic order is undecided, since an order that lay near or below parallel spins in rougher runs has no final run on this structure."]}, "run_times": {"this_property": ["HSE06 single point with band energies, 2 runs (6 atoms, 180 k-points, bands at 12 k-points, spin-polarised): 41 to 82 s each on 16 vCPUs (Intel Xeon).", "PBEsol+U single point, 2 runs (6 atoms, 32 k-points, spin-polarised): 7 to 10 s each on 4 vCPUs (Intel Xeon).", "PBEsol+U search for the lowest filling of the orbitals (6 atoms, 32 k-points, spin-polarised, light settings): 12 s on 4 vCPUs (Intel Xeon).", "Together these used 35 vCPU-minutes."]}}